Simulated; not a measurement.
{"formula": "Y3Mg2Cu7", "space_group": "R-3m", "property": "electric field gradients and quadrupole couplings", "method": {"name": "r²SCAN", "program": "dft", "known_error": "In our tests on 74 crystals, 83 quadrupole couplings of various elements lay typically 10% from the measured ones, and within 25% four times in five, though small ones can be far off."}, "notes": ["The gradients are for atoms at rest. Vzz is the tensor's principal value of largest size. A coupling is the size of eQVzz/h, for the isotope's tabulated quadrupole moment Q (Stone, IAEA, INDC(NDS)-0833, 2021). A site's number counts its element's sites in the structure's order."], "caution": "Some of these results are doubtful; see the notes after them.", "values": {"sites": {"Y1": {"Vzz_1e21_V_per_m2": 0.28, "asymmetry": 0.0}, "Y2": {"Vzz_1e21_V_per_m2": 0.22, "asymmetry": 0.0}, "Mg": {"Vzz_1e21_V_per_m2": -0.62, "asymmetry": 0.0, "isotope": "25Mg", "quadrupole_coupling_size_MHz": 2.96, "highest_NQR_line_MHz": 0.889}, "Cu1": {"Vzz_1e21_V_per_m2": -3.3, "asymmetry": 0.0, "Vzz_axis": "along c", "isotope": "63Cu", "quadrupole_coupling_size_MHz": 17.5, "highest_NQR_line_MHz": 8.77}, "Cu2": {"Vzz_1e21_V_per_m2": -2.21, "asymmetry": 0.01, "Vzz_axis": "at 39° to its shortest bond (to Cu)", "isotope": "63Cu", "quadrupole_coupling_size_MHz": 11.8, "highest_NQR_line_MHz": 5.88}}}, "structure": {"cell": {"a": 5.32, "c": 25.065}, "sites": [["Y", "3a", 0, 0, 0], ["Y", "6c", 0, 0, 0.1394], ["Mg", "6c", 0, 0, 0.3331], ["Cu", "3b", 0, 0, 0.5], ["Cu", "18h", 0.1659, 0.8341, 0.2472]], "relaxed_in": "r²SCAN", "starting_structure": "a calculated one from the Alexandria database"}, "ground_state": {"method": "r²SCAN", "program": "dft", "energy_above_hull_meV_per_atom": 95, "magnetic_order": "none"}, "notes_on_the_results": {"notes": ["By Löwdin's projections, Cu1's d orbitals hold 9.74 electrons, and dxy + dx²−y² − (dxz + dyz)/2 − dz² is −0.02, with z along the axis of Vzz; Cu2's d orbitals hold 9.76 electrons, and dxy + dx²−y² − (dxz + dyz)/2 − dz² is −0.02, with z along the axis of Vzz. These counts move charge from anions to cations, so they compare only between sites with like neighbours, and to about 0.03 electron. A positive imbalance makes Vzz more positive, but uneven p orbitals, which aren't counted, often outweigh it.", "At Y1, Y2 and Mg, a coarser mesh of k-points may change the gradient by up to a quarter, or by 0.04 × 10²¹ V/m² where it is small."]}, "run_times": {"this_property": ["r²SCAN single point with electric field gradients (12 atoms, 864 k-points): 7 s on 16 vCPUs (AMD EPYC).", "r²SCAN single point with electric field gradients (12 atoms, 500 k-points): 35 s on 4 vCPUs (Intel Xeon).", "r²SCAN single point (12 atoms, 500 k-points): 55 s on 4 vCPUs (Intel Xeon).", "Together these used 7.9 vCPU-minutes."]}}